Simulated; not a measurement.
{"formula": "Ba2NiCuAs2", "space_group": "P-6m2", "property": "Bader charges", "method": {"name": "r²SCAN, with Bader's analysis of the density", "program": "our DFT code", "known_error": "In our tests on over 100 crystals, our DFT code's and VASP's mean charges of an element differed by 0.01 e in the median, and by about 0.3 e at most, in perchlorates, where our DFT code's match a calculation with all the electrons."}, "notes": ["A Bader charge is not an oxidation state: in a salt it's usually smaller, and in an alloy it also counts how the atoms share the space.", "Our own script averages the atoms' charges, and gives any maximum of the density on a bond between two like atoms of a non-metal or metalloid to those atoms.", "Electrons between the atoms, as in an electride, count as an atom's unless the density has a maximum there."], "caution": "The crystal's structure or ground state is in some doubt; see the notes after the results.", "structure": {"cell": {"a": 4.223, "c": 9.527}, "sites": [["Ba", "2g", 0, 0, 0.244], ["Ni", "1c", "1/3", "2/3", 0], ["Cu", "1f", "2/3", "1/3", 0.5], ["As", "1d", "1/3", "2/3", 0.5], ["As", "1e", "2/3", "1/3", 0]], "relaxed_in": "r²SCAN", "starting_structure": "a calculated one from the Open Quantum Materials Database"}, "values": {"mean_charges_e": {"Ba": 1.28, "Ni": -0.23, "Cu": -0.07, "As": -1.13}, "mean_basin_volumes_Å3": {"Ba": 26.7, "Ni": 18.5, "Cu": 18.2, "As": 28.5}}, "ground_state": {"method": "r²SCAN", "program": "our DFT code", "energy_above_hull_meV_per_atom": 44, "magnetic_order": "ferromagnetic", "kind_of_order_is_decided_in_this_method": false}, "notes_on_the_results": {"notes": ["The remaining notes are on the crystal's structure and ground state.", "The magnetic order is undecided, since the lowest states are too close to rank with confidence. DFT often gives a metal weak moments that the real one lacks, so this one's may not be real."]}, "run_times": {"this_property": ["Our DFT code, r²SCAN single point with Bader charges (6 atoms, 864 k-points, spin-polarised): 2.5 min on 4 vCPUs (AMD EPYC)."]}}